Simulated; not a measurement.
{"formula": "ZnMnAsO6", "space_group": "P-31c", "property": "Bader charges", "method": {"name": "r²SCAN+U (U = 1.7 eV on Mn), with Bader's analysis of the density", "program": "our DFT code", "known_error": "In our tests on over 100 crystals, our DFT code's and VASP's mean charges of an element differed by 0.01 e in the median, and by about 0.3 e at most, in perchlorates, where our DFT code's match a calculation with all the electrons."}, "notes": ["A Bader charge is not an oxidation state: in a salt it's usually smaller, and in an alloy it also counts how the atoms share the space.", "Our own script averages the atoms' charges, and gives any maximum of the density on a bond between two like atoms of a non-metal or metalloid to those atoms.", "Electrons between the atoms, as in an electride, count as an atom's unless the density has a maximum there.", "The remaining notes are on the crystal's structure and ground state.", "r²SCAN+U can choose the wrong magnetic order, or give one to a crystal that really has none."], "caution": "The crystal's structure or ground state is in some doubt; see the notes after the results.", "values": {"mean_charges_e": {"Zn": 1.47, "Mn": 2.03, "As": 2.89, "O": -1.07}, "mean_basin_volumes_Å3": {"Zn": 8.8, "Mn": 6.5, "As": 5.7, "O": 11.3}}, "structure": {"cell": {"a": 4.853, "c": 8.722}, "sites": [["Zn", "2b", 0, 0, 0], ["Mn", "2c", "1/3", "2/3", 0.25], ["As", "2d", "2/3", "1/3", 0.25], ["O", "12i", 0.0088, 0.3633, 0.6352]], "relaxed_in": "r²SCAN+U (U = 1.7 eV on Mn)", "starting_structure": "a calculated one from the Alexandria database"}, "ground_state": {"method": "r²SCAN+U", "program": "our DFT code", "energy_above_hull_meV_per_atom": 101, "magnetic_order": "ferromagnetic"}, "notes_on_the_results": {"notes": ["The remaining notes are on the crystal's structure and ground state.", "The crystal comes out as a metal with its U, which suits insulators: a U favours moments, and an order of charges or orbitals that would open a gap can be missed."]}, "run_times": {"this_property": ["Our DFT code, r²SCAN+U single point with Bader charges (18 atoms, 600 k-points, spin-polarised): 34 s on 16 vCPUs (AMD EPYC)."]}}